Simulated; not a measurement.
{"formula": "Sc3TlC", "space_group": "Pm-3m", "property": "Bader charges", "method": {"name": "r²SCAN, with Bader's analysis of the density", "program": "our DFT code", "known_error": "In our tests on over 100 crystals, our DFT code's and VASP's mean charges of an element differed by 0.01 e in the median, and by about 0.3 e at most, in perchlorates, where our DFT code's match a calculation with all the electrons."}, "notes": ["A Bader charge is not an oxidation state: in a salt it's usually smaller, and in an alloy it also counts how the atoms share the space.", "Our own script averages the atoms' charges, and gives any maximum of the density on a bond between two like atoms of a non-metal or metalloid to those atoms.", "Electrons between the atoms, as in an electride, count as an atom's unless the density has a maximum there.", "The values leave out spin–orbit coupling."], "caution": "The crystal's structure or ground state is in some doubt; see the notes after the results.", "values": {"mean_charges_e": {"Sc": 1.57, "Tl": -2.35, "C": -2.38}, "mean_basin_volumes_Å3": {"Sc": 11.7, "Tl": 40.4, "C": 18.0}}, "structure": {"cell": {"a": 4.536}, "sites": [["Sc", "3c", 0, 0.5, 0.5], ["Tl", "1a", 0, 0, 0], ["C", "1b", 0.5, 0.5, 0.5]], "relaxed_in": "r²SCAN", "starting_structure": "a calculated one from the Materials Project"}, "ground_state": {"method": "r²SCAN", "program": "our DFT code", "energy_above_hull_meV_per_atom": 0, "magnetic_order": "none"}, "notes_on_the_results": {"notes": ["The remaining notes are on the crystal's structure and ground state.", "The ground state's bands, in r²SCAN, touch or overlap only slightly, and that functional can close a real gap."]}, "run_times": {"this_property": ["Our DFT code, r²SCAN single point with Bader charges (5 atoms, 11×11×11 k-mesh): 6 s on 4 vCPUs (AMD EPYC)."]}}